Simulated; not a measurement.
{"formula": "La2Ag3AuGa4", "space_group": "P-4m2", "property": "optical response and colour of a metal", "method": {"name": "r²SCAN", "program": "dft", "known_error": "In our tests on 21 metals, its reflectance near 633 nm missed the measured one by 4 percentage points in the median, but by 19 to 28 in copper, TiN and AuAl₂, and in an earlier test by 38 in VN."}, "notes": ["The spectrum is that of independent particles, without local fields or spin–orbit coupling. The free electrons' damping isn't calculated, but taken as 0.1 eV. The transitions between bands are smeared by 0.1 eV, and their lifetimes, which would smooth peaks and dips, are left out.", "A reflectance is a flat surface's at normal incidence, and the colour is that of its mirror reflection in daylight. They and ε are means over polarisations. The film is free-standing and has that mean ε, and the sunlight is AM1.5G. The sphere is far smaller than the wavelength, and a value for a range is a mean over photon energy. The dip is the lowest clear local minimum from 390 to 750 nm, and its place is only rough.", "r²SCAN puts the filled d bands of Ag too high, so any transitions from them begin too low, in a true metal by some tenths of an eV. r²SCAN misplaces the f levels of La, so the transitions from or to them are unreliable.", "The lowest plasmon is taken as the first energy at which ε₁ rises through zero with an ε₂ under 2, or under 5 if that zero is sharp. The strongest peak of energy loss can lie far higher. Over 8 eV ε₁ often grazes zero, so the plasmon can be many eV wide, and another zero could have counted. Its energy hasn't been tested against measurement."], "values": {"unscreened_plasma_energy_of_free_electrons_eV": 4.94, "least_unscreened_plasma_energy_over_polarisations_eV": 4.21, "polarisation_of_plasmon_and_onset": "across c", "lowest_plasmon_eV": 11.85, "interband_onset_eV": null, "reflectance_percent": {"450 nm": 45, "550 nm": 57, "633 nm": 61, "650 nm": 62}, "permittivity_at_633_nm": {"ε1": -8.9, "ε2": 14}, "dip_in_reflectance": {"wavelength_nm": 420, "reflectance_percent": 39}, "interband_ε2": {"0.5 eV": 68, "0.75 eV": 40, "1 eV": 26, "1.25 eV": 21, "1.5 eV": 22, "2 eV": 13, "3 eV": 8.6, "5 eV": 7.8}, "plasmonic_quality_−ε1/ε2_at_633_nm": 0.62, "colour_CIELAB": {"L*": 80, "a*": -1, "b*": 11, "C*": 11}, "sunlight_absorbed_by_an_opaque_piece_percent": 37, "daylight_through_a_10_nm_film_percent": 34, "width_of_hyperbolic_range_eV": 0.0, "absorption_of_a_small_sphere_in_water_um2_per_um3": {"400 to 700 nm": 25, "700 to 1350 nm": 5.6}, "mean_interband_ε2_from_800_to_2500_nm": 32}, "structure": {"cell": {"a": 4.45, "c": 10.645}, "sites": [["La", "2g", 0, 0.5, 0.2495], ["Ag", "1a", 0, 0, 0], ["Ag", "2g", 0, 0.5, 0.6305], ["Au", "1b", 0.5, 0.5, 0], ["Ga", "1c", 0.5, 0.5, 0.5], ["Ga", "1d", 0, 0, 0.5], ["Ga", "2g", 0, 0.5, 0.8691]], "relaxed_in": "r²SCAN", "starting_structure": "a calculated one from the Alexandria database"}, "ground_state": {"method": "r²SCAN", "program": "dft", "energy_above_hull_meV_per_atom": 68, "magnetic_order": "none"}, "notes_on_the_results": {"notes": ["The free electrons' plasma energy is 4.94 eV (5.3 across c and 4.2 along c). The plasmon is given for light polarised across c, where the crystal conducts best. That polarisation's ε₁ first rises through zero at 3.30 eV, but with an ε₂ of 8.2 that is too damped to count as a plasmon. The lowest zero that is sharp, or has little loss, is the plasmon at 11.85 eV.", "Up to 8 eV, the mean ε₂ of the transitions between bands has a local peak of 10 at 3.8 eV. For light polarised across c, the ε₂ of the transitions between bands is already over 1 at 0.3 eV, the lowest energy that is looked at, so no onset is given. A clear window, in which it stays under 1 just above the plasmon, is looked for only where the plasmon lies under 5 eV.", "At 633 nm, by axis, ε is −12 + 17i across c and −2.7 + 9.8i along c. Depending on the polarisation, it reflects 68% across c and 49% along c, a contrast of 19 points.", "Between 0.5 and 5 eV, a small sphere of it in water absorbs with its most prominent peak at 2.78 eV, where its cross-section for each volume is 38 μm² per μm³ and ε is −2.8 + 6.9i for the polarisation that absorbs most. By 5 eV that cross-section has risen further, to 71. The sphere's plasmon needs ε₁ near −3.5 and a small ε₂.", "From 2.62 eV to 3.29 eV, ε₁ is negative for one polarisation and positive for another, and that is the widest of several such stretches. But to count as hyperbolic it has to be larger in size than ε₂ in both, and no such range is 0.05 eV wide. Within that stretch it comes nearest at 2.89 eV, where ε is −1.1 + 7.2i across c and 1.2 + 9.2i along c."]}, "run_times": {"this_property": ["r²SCAN single point with independent-particle optics (10 atoms, 294 k-points, 147-point k-mesh for the optics, 163 bands, k·p interpolation between the k-points): 2.9 min on 4 vCPUs (Intel Xeon)."]}}